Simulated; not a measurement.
{"formula": "CaBiO3", "space_group": "P2_1/c", "property": "effective masses", "method": {"name": "r²SCAN without spin–orbit coupling or phonons, as the bare bands' conductivity masses, averaged over each edge's carriers at 300 K", "program": "The DFT code and BoltzTraP2 26.3.1", "known_error": "In our tests against HSE06 with spin–orbit coupling, r²SCAN's mean masses were 8% off for the electrons of 12 semiconductors and 13% off for the holes of nine, which were mostly too light."}, "notes": ["A carrier's mass is the harmonic mean over directions.", "The distance to the next band is the least at one k-point, among the states within 0.1 eV of the edge.", "Spin–orbit coupling on its heavy atoms can change the masses markedly.", "Values are capped at 50 mₑ. A heavier mass is only rough, and the interpolation's noise can make it far too light.", "Coordinates of k are in the reciprocal axes of the conventional cell.", "The remaining notes are on the crystal's structure and ground state.", "With spin–orbit coupling a gap in r²SCAN is usually too narrow, so it needn't be nearer the real one than the gap without."], "values": {"electron_mass_mₑ": 0.62, "electron_masses_by_direction_mₑ": {"at 14° from the normal to the bc plane": 0.42, "along b": 0.6, "at 14° from c": 1.3}, "electron_density_of_states_mass_mₑ": 0.85, "effective_density_of_conduction_states_at_300_K_per_cm3": 2e+19, "conduction_bottom_at": "zone-boundary point k = (0.5, 0, 0)", "distance_to_the_next_conduction_band_eV": 0.0, "hole_mass_mₑ": 1.3, "hole_masses_by_direction_mₑ": {"along b": 0.69, "along a": 1.1, "normal to the ab plane": "over 50"}, "hole_density_of_states_mass_mₑ": 4.0, "effective_density_of_valence_states_at_300_K_per_cm3": 2e+20, "valence_top_at": "zone-boundary point k = (0.5, 0.5, 0)", "distance_to_the_next_valence_band_eV": 0.0}, "structure": {"cell": {"a": 5.744, "b": 6.014, "c": 10.081, "beta": 124.41}, "sites": [["Ca", "4e", 0.228, 0.0566, 0.7445], ["Bi", "2a", 0, 0, 0], ["Bi", "2d", 0.5, 0, 0.5], ["O", "4e", 0.1395, 0.1807, 0.4393], ["O", "4e", 0.2458, 0.7087, 0.4213], ["O", "4e", 0.3971, 0.0692, 0.265]], "relaxed_in": "r²SCAN", "starting_structure": "a calculated one from the Open Quantum Materials Database"}, "ground_state": {"method": "r²SCAN", "program": "dft", "energy_above_hull_meV_per_atom": 20, "magnetic_order": "none"}, "notes_on_the_results": {"notes": ["Holes, whose edge lies at the zone-boundary point k = (0.5, 0.5, 0): 0.69 mₑ along b, 1.09 along a and 72 normal to the ab plane, with a harmonic mean of 1.27. Their density-of-states mass, with all bands and valleys, is 3.97 mₑ. Two bands meet at the edge.", "The remaining notes are on the crystal's structure and ground state.", "The crystal's relaxation began in space group P2_1 with 20 atoms in the primitive cell, and ended within 0.03 Å of the higher symmetry of space group P2_1/c.", "The crystal lies 20 meV per atom above another structure of this formula, one from OQMD in space group R3.", "At its size, the gap in r²SCAN is typically 20 to 40% too narrow, by our tests, and can be under half the real one."]}, "run_times": {"this_property": ["r²SCAN single point with band energies, 6 runs (20 atoms, 36 k-points): from 21 s (bands at 63 k-points) to 45 s (bands at 286 k-points) on 16 vCPUs (AMD EPYC), summing to 3.6 min.", "r²SCAN single point with band energies (20 atoms, 36 k-points, bands at 1 k-point): 30 s on 4 vCPUs (AMD EPYC).", "BoltzTraP2, band interpolation and Boltzmann transport (20 atoms, 4 bands, 744 irreducible k-points): 24 s on 4 vCPUs (Intel Xeon).", "Together these used 62 vCPU-minutes."]}}